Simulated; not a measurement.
{"formula": "Rb2MoF6", "space_group": "P-3m1", "property": "relaxed structure and formation energy", "method": {"name": "r²SCAN+U (U = 2.7 eV on Mo)", "program": "dft", "known_error": "On oxides and halides with a U in our tests, it missed measured formation enthalpies by 0.03 eV per atom and volumes by 1% on average. Its competing phases and elements may have used any of our builds. Put on one zero, their energies agreed within 0.13 meV per atom in nine of ten, but about one magnetic run in fifty ended in another state."}, "notes": ["A learned potential took the relaxation's first steps, and DFT finished it. No distortion of lower symmetry was looked for, except any that an order of spins or orbitals brings, so the crystal may be unstable against one.", "The hull is built from a list of measured and predicted phases of these elements, in the same method. Most of those were relaxed by a learned potential and then loosely by DFT, which in a few left the potential's cell as it was.", "The energies of the metals with a U, and of O₂, F₂ and Cl₂, each have a shift that is fitted to measured formation enthalpies.", "In our tests on fluorides of Cr and Co, the method favoured the metal's higher valence by about 0.2 eV per metal atom, which bears on the energy above the hull.", "The formation energy is relative to bcc Rb, Mo's fitted energy and F₂'s fitted energy.", "The gap in r²SCAN+U may be too narrow, but a U on Mo or W can also open a gap in a crystal that is really a metal.", "r²SCAN+U can choose the wrong magnetic order, or give one to a crystal that really has none."], "caution": "Some of these results are doubtful; see the notes after them.", "values": {"formation_energy_eV_per_atom": -2.997, "energy_above_hull_meV_per_atom": 0, "band_gap_eV": 1.85, "gap_is_direct": false, "least_direct_gap_eV": 1.91, "density_g_per_cm3": 4.23, "volume_Å3_per_atom": 16.62, "magnetic_order": "ferromagnetic", "kind_of_order_is_decided_in_this_method": false, "net_moment_μB_per_formula_unit": 2.0, "dimensions_of_bonding": 3, "is_polar": false, "nearest_neighbours_Å": {"Mo–F": 1.97, "Rb–F": 2.92}, "neighbours": {"Rb": "12 F (3 at 2.92, 6 at 3.02 and 3 at 3.13 Å) [RbF₁₂ anticuboctahedron]", "Mo": "6 F at 1.97 Å [MoF₆ octahedron]", "F": "1 Mo at 1.97 Å and 4 Rb (1 at 2.92, 2 at 3.02 and 1 at 3.13 Å)"}, "shortest_distances_of_other_pairs_Å": {"Rb–Mo": 3.74, "Rb–Rb": 3.97}, "lowest_mixture_of_other_formulas": [{"formula": "Rb2MoF7", "space_group": "Pmmn", "share_of_atoms": 0.556, "formation_energy_eV_per_atom": -2.928, "structure_is_by_analogy": true}, {"formula": "Rb2MoF5", "space_group": "Pnma", "share_of_atoms": 0.444, "formation_energy_eV_per_atom": -2.977, "structure_is_from": "Alexandria"}], "energy_above_that_mixture_meV_per_atom": -47}, "structure": {"cell": {"a": 5.993, "c": 4.808}, "sites": [["Rb", "2d", "1/3", "2/3", 0.2972], ["Mo", "1a", 0, 0, 0], ["F", "6i", 0.1569, 0.8431, 0.7704]], "relaxed_in": "r²SCAN+U (U = 2.7 eV on Mo)", "before_relaxation": {"source": "a calculated one, made by putting other elements into a structure from the Materials Project or the Crystallography Open Database and relaxing it with the learned potential PET-OMat", "space_group": "P-3m1", "cell": {"a": 6.209, "c": 4.793}, "sites": [["Rb", "2d", "1/3", "2/3", 0.2967], ["Mo", "1a", 0, 0, 0], ["F", "6i", 0.1563, 0.8437, 0.775]]}}, "notes_on_the_results": {"notes": ["Another state ties with parallel spins, which are shown by convention.", "The lowest orders that were compared lie within 1 meV per magnetic atom of each other, so in this method the crystal would order only below about 10 K, if at all, unless other pairs of spins couple more strongly.", "Another structure of this formula, one built by analogy with a form of Rb₂CrF₆, in space group I4/mmm, lies 29 meV per atom above the crystal.", "The relaxed crystal is itself among the listed phases, one from our own calculations.", "The magnetic order is undecided, since the lowest states are too close to rank with confidence.", "The gap depends on the order: in r²SCAN+U and on the same k-points, another state, with opposed spins and no net moment, has a gap that is 0.14 eV wider.", "Occupations of the d shells' natural orbitals, out of 1 for each spin, with U = 2.7 eV on Mo: Mo, majority 0.98 × 2, 0.29 × 2, 0.22 and minority 0.27 × 2, 0.18, 0.15 × 2.", "The electrons with a U may settle in several states, and this is the lowest that a search found in this cell.", "The band gap is indirect, from M to Γ. Both edges of the gap belong to the majority spin. The least direct gap within one spin lies at M."]}, "run_times": {"relaxation_and_ground_state": ["The learned potential PET-MAD, first guess at the structure, which DFT may not use (9 atoms): 9 s on 4 vCPUs (Intel Xeon).", "r²SCAN+U single point, 10 runs (spin-polarised): from 5 s (9 atoms, 48 k-points, light settings) to 18 s (9 atoms, 384 k-points) on 4 vCPUs, summing to 1.9 min.", "r²SCAN+U single point (18 atoms, 192 k-points, spin-polarised): 20 s on 16 vCPUs (AMD EPYC).", "r²SCAN+U search for the lowest filling of the orbitals, 2 runs (9 atoms, 18 k-points, spin-polarised, light settings): 6 to 22 s each on 4 vCPUs (Intel Xeon 6975P-C).", "r²SCAN+U relaxation (9 atoms, 80 k-points, spin-polarised, 6 steps): 10 s on 4 vCPUs (AMD EPYC).", "r²SCAN+U single point (9 atoms, 80 k-points, light settings): 4 s on 4 vCPUs (Intel Xeon).", "r²SCAN+U single point with band energies, 2 runs (9 atoms, 384 k-points, spin-polarised): 16 s (bands at 9 k-points) and 46 s (bands at 68 k-points) on 4 vCPUs (Intel Xeon).", "Together these used 20 vCPU-minutes."]}}